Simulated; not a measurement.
{"formula": "Ba2SrCaPt", "space_group": "P4/mmm", "property": "Bader charges", "method": {"name": "r²SCAN, with Bader's analysis of the density", "program": "our DFT code", "known_error": "In our tests on over 100 crystals, our DFT code's and VASP's mean charges of an element differed by 0.01 e in the median, and by about 0.3 e at most, in perchlorates, where our DFT code's match a calculation with all the electrons."}, "notes": ["A Bader charge is not an oxidation state: in a salt it's usually smaller, and in an alloy it also counts how the atoms share the space.", "Our own script averages the atoms' charges, and gives any maximum of the density on a bond between two like atoms of a non-metal or metalloid to those atoms.", "Electrons between the atoms, as in an electride, count as an atom's unless the density has a maximum there.", "The values leave out spin–orbit coupling."], "structure": {"cell": {"a": 6.284, "c": 5.83}, "sites": [["Ba", "2e", 0, 0.5, 0.5], ["Sr", "1a", 0, 0, 0], ["Ca", "1c", 0.5, 0.5, 0], ["Pt", "1d", 0.5, 0.5, 0.5]], "relaxed_in": "r²SCAN", "starting_structure": "a calculated one from the Alexandria database"}, "values": {"mean_charges_e": {"Ba": 0.89, "Sr": -0.33, "Ca": 0.72, "Pt": -2.16}, "mean_basin_volumes_Å3": {"Ba": 39.1, "Sr": 67.7, "Ca": 34.2, "Pt": 50.1}}, "ground_state": {"method": "r²SCAN", "program": "our DFT code", "energy_above_hull_meV_per_atom": 57, "magnetic_order": "none"}, "run_times": {"this_property": ["Our DFT code, r²SCAN single point with Bader charges (5 atoms, 384 k-points): 17 s on 4 vCPUs (AMD EPYC)."]}}